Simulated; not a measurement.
{"title": "The residual resistivity of YSi (CrB type) with a long-range order of 0.75", "composition, at.%": {"Y": 50.0, "Si": 50.0}, "the perfect crystal": "YSi (CrB type), Cmcm (63)", "series": ["The residual resistivity of YSi (CrB type) as it loses its order", "The residual resistivity of silicides with a long-range order of about 0.75"], "method": "The Kubo–Greenwood formula, summed by our own script on the levels and velocities of plane-wave PAW DFT in VASP 6.6.1, in r²SCAN, PBEsol and LDA, all on structures that PBEsol relaxed at 400 eV on 2×2×2 k-points. Each method has one self-consistent run on each cell, on 8 other inequivalent k-points, at 400 eV, with a Gaussian smearing of 0.1 eV and the PBE PAW datasets Si and Y_sv. The runs have no spin, and no moments were tried. A periodic cell conducts perfectly by itself, so each one's conductivity, as a mean over directions, was summed with an added scattering rate η of 0.1 to 0.5 eV (a Lorentzian's half width), and fitted to 1/(ρ + aη) + cη. The result is the cells' mean ρ, and the extrapolation is our own. The atoms are at rest, so it leaves out phonons, as well as grain boundaries, surfaces, spin–orbit coupling and localisation beyond the cell.", "structures found by": "Three supercells of different shapes each had 96 Y and 96 Si sites. In each, 12 random atoms of each element swapped places. The long-range order is 1 less the shares of each element's sites that hold the other, so that 0 is random. Each cell was shaken and relaxed on the learned potential PET-MAD, and PBEsol then relaxed its atoms and its cell. The disorder is frozen in, and wasn't annealed. We didn't calculate whether the crystal would hold so much, or would hold it in this form, so a real film may instead have other defects, clusters or a second phase.", "our tests": "We compared about 680 of our results with about 3 defects for each 100 sites, in PBEsol, with the dilute limit by another method and program, which they needn't match exactly. In hosts with ample carriers, about 530 defects with no spin gave a median of 0.99 times that limit, with four fifths between 0.78 and 1.22 times, and all between 0.3 and 2.5. Another 70 weak scatterers, whose limit is under 5 µΩ·cm, gave 0.8 to 2.3 times, and 34 that were run with spin 0.2 to 1.9. In semimetals and other hosts with few carriers, 46 gave 0.1 to 3.3 times. That leaves out the cases that we call unresolved and ten whose guests lay in another place, and no larger amount was compared. The functionals share these errors, so their spread is no bound on them.", "lab check": "This method narrowly passed its lab check on crystals. r²SCAN (or PBEsol, for three with moments) was off by a factor of 1.32 on average, where our limit for passing is 1.35, against the measured residual resistivities of 21 crystals with 2 to 26% of vacancies or solutes. It gave 0.6 to 1.3 times the measured value, but 3.5 times for one nitride whose perfect crystal is unstable. It put in the right order all ten pairs that differ only in amount, and whose measured values differ by over 20%. None had interstitials or exchanged atoms, and none was of NiAl, TiN, Ru, Mo, Rh or Ir.", "doubts": ["Some of these results are doubtful; see the notes after them."], "results": {"r²SCAN": {"the residual resistivity, in µΩ·cm": 235, "the same from each cell alone, µΩ·cm": [254, 225, 226], "the same from η of 0.2 to 0.6 eV, µΩ·cm": 236, "the same for the perfect crystal, which should give zero, µΩ·cm": 1.8, "states at the Fermi level, per eV and atom": 0.55, "the perfect crystal's states there": 0.46, "energy over the perfect crystal, eV per atom": 0.282}, "PBEsol": {"the residual resistivity, in µΩ·cm": 218, "the same from each cell alone, µΩ·cm": [235, 208, 212], "the same from η of 0.2 to 0.6 eV, µΩ·cm": 220, "the same for the perfect crystal, which should give zero, µΩ·cm": 3.0, "states at the Fermi level, per eV and atom": 0.63, "the perfect crystal's states there": 0.51, "energy over the perfect crystal, eV per atom": 0.271}, "LDA": {"the residual resistivity, in µΩ·cm": 218, "the same from each cell alone, µΩ·cm": [235, 208, 212], "the same from η of 0.2 to 0.6 eV, µΩ·cm": 219, "the same for the perfect crystal, which should give zero, µΩ·cm": 3.2, "states at the Fermi level, per eV and atom": 0.64, "the perfect crystal's states there": 0.51, "energy over the perfect crystal, eV per atom": 0.273}}, "the methods' range, as % of their mean": 8, "each element's rough share of the states at the Fermi level within the atoms' spheres, in r²SCAN, %": {"Y": 87, "Si": 13}, "the relaxed cells, in PBEsol": {"density, g/cm³": 4.46, "the perfect crystal's density, g/cm³": 4.61, "swelling over the perfect crystal with as many sites, % by volume (unsure by 0.5 points or more)": 3.5, "the largest principal strain of any cell against the perfect crystal, at equal volumes, % (unsure by up to 2 points)": 3.4, "rms move of the atoms from their sites, Å": 0.86, "shortest and typical distance from an atom of the first element to the nearest of the second, Å": {"Si–Si": [2.26, 2.44], "Si–Y": [2.57, 2.87], "Y–Y": [2.81, 3.39]}}, "the first cell": {"vectors, Å": [[-14.469, 5.235, 0.043], [-4.214, -10.788, -11.837], [-4.263, -10.742, 11.813]], "atoms, Å": [["Si", -13.74, -2.54, -6.86], ["Si", -12.57, -4.78, -8.86], ["Si", -16.74, -17.02, 0.99], ["Si", -14.62, -10.05, -1.0], ["Si", -14.62, -11.56, -2.9], ["Si", -14.49, -9.99, 2.85], ["Si", -14.46, -9.64, 6.55], ["Si", -14.45, -11.37, 4.77], ["Si", -12.56, -6.31, -6.91], ["Si", -12.54, -4.79, -1.06], ["Si", -12.51, -6.34, -2.95], ["Si", -11.8, -3.82, 3.87], ["Si", -12.72, -6.27, 0.91], ["Si", -12.65, -5.99, 4.46], ["Si", -16.7, -15.37, -0.86], ["Si", -12.49, -6.02, 9.0], ["Si", -10.48, -0.85, -2.84], ["Si", -10.51, 0.73, 2.89], ["Si", -9.8, -1.14, 1.57], ["Si", -14.48, -10.29, -5.05], ["Si", -12.55, -15.36, 3.01], ["Si", -12.63, -16.9, 1.03], ["Si", -10.54, -10.03, -4.88], ["Si", -10.89, -11.76, -6.61], ["Si", -10.42, -9.95, -0.95], ["Si", -10.37, -11.49, -2.81], ["Si", -11.02, -7.23, 2.28], ["Si", -10.4, -10.16, 2.93], ["Si", -10.36, -11.58, 0.91], ["Si", -11.09, -7.52, 7.76], ["Si", -10.6, -10.11, 6.75], ["Si", -10.42, -11.73, 4.86], ["Si", -6.36, 0.77, -1.04], ["Si", -10.61, -11.47, 8.77], ["Si", -8.34, -4.65, -4.97], ["Si", -8.33, -6.24, -6.89], ["Si", -8.17, -6.16, -2.93], ["Si", -7.81, -4.27, 2.66], ["Si", -8.89, -6.33, 1.53], ["Si", -8.44, -4.65, 7.18], ["Si", -9.11, -6.98, 6.65], ["Si", -12.57, -15.25, -0.82], ["Si", -12.37, -16.96, -2.67], ["Si", -10.26, -9.64, -9.24], ["Si", -8.36, -13.19, -0.39], ["Si", -8.43, -15.6, -0.94], ["Si", -8.4, -16.9, -2.96], ["Si", -8.42, -15.46, 2.93], ["Si", -8.33, -17.09, 1.04], ["Si", -3.93, -4.53, -5.15], ["Si", -4.05, -6.2, -6.97], ["Si", -6.51, -9.88, -5.19], ["Si", -6.32, -11.55, -6.95], ["Si", -6.52, -9.91, -1.06], ["Si", -7.36, -11.87, -2.18], ["Si", -6.33, -10.1, 2.96], ["Si", -6.37, -9.96, 6.95], ["Si", -6.34, -11.48, 4.95], ["Si", -10.51, -17.58, 0.11], ["Si", -6.44, -8.21, 10.12], ["Si", -3.31, -3.1, -2.42], ["Si", -5.37, -9.76, -3.15], ["Si", -4.44, -4.67, -0.91], ["Si", -3.78, -5.86, -3.21], ["Si", -8.95, -12.78, -7.49], ["Si", -8.45, -15.3, -4.78], ["Si", -4.29, -6.01, 4.77], ["Si", -6.15, -9.72, -8.76], ["Si", -1.55, -1.06, 0.43], ["Si", -18.32, -7.82, -1.44], ["Si", -18.72, -10.22, -1.02], ["Si", -18.72, -11.67, -3.01], ["Si", -18.67, -10.04, 2.72], ["Si", -18.65, -11.71, 0.94], ["Si", -18.15, -9.28, 6.07], ["Si", -18.68, -11.13, 4.8], ["Si", -3.56, -8.32, -3.46], ["Si", -16.72, -4.95, -4.86], ["Si", -16.98, -6.65, -6.52], ["Si", -16.93, -4.86, -0.89], ["Si", -16.78, -6.43, -2.85], ["Si", -16.62, -4.62, 2.97], ["Si", -16.95, -6.33, 1.06], ["Si", -16.19, -8.28, 5.27], ["Si", -16.5, -4.39, 6.9], ["Si", -16.52, -5.89, 5.02], ["Si", -20.8, -15.33, -1.12], ["Si", -16.49, -6.03, 8.78], ["Si", -14.21, 0.46, -1.19], ["Si", -14.7, 0.87, 3.16], ["Si", -14.52, -1.14, 0.62], ["Si", -18.83, -10.03, -4.87], ["Si", -14.52, -0.75, 5.0], ["Si", -12.72, 1.64, 2.08], ["Si", -16.87, -4.46, -9.22], ["Si", -16.57, -5.97, -10.98], ["Y", -8.32, 1.47, 0.99], ["Y", -14.66, -7.11, -0.96], ["Y", -14.58, -14.54, -2.59], ["Y", -14.79, -7.09, 2.93], ["Y", -14.68, -14.75, 1.1], ["Y", -16.52, -12.15, 2.86], ["Y", -14.3, -6.7, 6.82], ["Y", -10.41, -3.84, -7.04], ["Y", -12.25, -0.95, -5.13], ["Y", -12.47, -9.35, -7.07], ["Y", -12.77, -4.23, -4.85], ["Y", -12.88, -1.95, -1.7], ["Y", -12.55, -9.31, -2.91], ["Y", -12.66, -1.3, 2.74], ["Y", -12.53, -9.31, 0.94], ["Y", -16.63, -12.32, -4.94], ["Y", -12.26, -8.93, 4.72], ["Y", -11.34, -4.86, 6.6], ["Y", -16.62, -12.34, -1.02], ["Y", -12.76, -9.35, 8.85], ["Y", -14.54, -6.8, 10.83], ["Y", -10.21, -3.96, -2.76], ["Y", -11.39, 0.49, -0.16], ["Y", -14.73, -7.18, -9.16], ["Y", -10.64, -3.94, 1.13], ["Y", -14.6, -7.17, -4.82], ["Y", -9.56, -5.75, 4.25], ["Y", -9.67, -1.96, 4.42], ["Y", -12.48, -12.31, 2.9], ["Y", -8.16, -9.09, -11.16], ["Y", -10.42, -6.92, -4.94], ["Y", -6.49, -3.94, 5.25], ["Y", -10.46, -6.97, -0.92], ["Y", -10.44, -14.64, -2.72], ["Y", -10.45, -14.71, 1.0], ["Y", -10.45, -14.68, 4.92], ["Y", -14.71, -17.71, -0.98], ["Y", -6.15, -3.87, -3.23], ["Y", -12.65, -12.3, 6.81], ["Y", -8.56, -9.39, -7.02], ["Y", -8.41, -1.5, -1.05], ["Y", -8.44, -9.18, -3.04], ["Y", -7.42, -4.73, -0.23], ["Y", -6.96, -1.5, 2.3], ["Y", -8.39, -9.15, 1.04], ["Y", -12.48, -12.46, -4.44], ["Y", -8.43, -9.3, 4.93], ["Y", -12.58, -12.28, -0.91], ["Y", -8.78, -9.02, 8.66], ["Y", -10.39, -6.9, -8.86], ["Y", -4.92, -1.72, -0.67], ["Y", -7.69, -11.79, -9.57], ["Y", -4.09, -9.03, 8.73], ["Y", -8.32, -12.35, 2.83], ["Y", -8.74, -19.99, 0.62], ["Y", -8.38, -12.29, 6.92], ["Y", -4.14, -9.24, -6.86], ["Y", -6.1, -6.95, -5.0], ["Y", -6.52, -14.49, -6.89], ["Y", -5.77, -7.25, -1.63], ["Y", -6.36, -14.55, -2.79], ["Y", -6.54, -6.97, 3.15], ["Y", -6.42, -14.94, 0.95], ["Y", -5.68, -12.09, 0.34], ["Y", -6.26, -6.88, 7.07], ["Y", -6.35, -14.51, 4.67], ["Y", -15.67, 0.89, -3.57], ["Y", -6.45, -11.19, 9.67], ["Y", -4.36, -9.39, 1.06], ["Y", -4.89, -3.99, 2.32], ["Y", -4.22, -6.45, 1.13], ["Y", -8.44, -12.25, -4.79], ["Y", -4.28, -9.07, 4.86], ["Y", -10.5, -17.63, 3.0], ["Y", -1.86, -3.87, 0.51], ["Y", -18.62, -14.61, -2.97], ["Y", -18.51, -7.1, 3.39], ["Y", -18.75, -14.65, 0.97], ["Y", -18.64, -6.69, 6.91], ["Y", -15.06, -4.78, -7.2], ["Y", -16.66, -9.41, -6.79], ["Y", -16.6, -1.81, -1.2], ["Y", -16.63, -9.42, -3.01], ["Y", -16.38, -1.56, 3.01], ["Y", -16.71, -9.27, 0.82], ["Y", -16.65, -1.48, 6.89], ["Y", -20.75, -12.41, -1.02], ["Y", -16.44, -9.05, 8.5], ["Y", -13.79, 3.33, -0.95], ["Y", -14.94, -4.28, -2.7], ["Y", -16.22, -1.96, -5.25], ["Y", -18.62, -6.94, -8.87], ["Y", -14.63, -4.02, 0.91], ["Y", -19.05, -6.96, -4.56], ["Y", -14.51, -3.76, 4.84], ["Y", -20.64, -12.41, 3.01]]}, "notes_on_the_results": {"doubts": ["In the relaxation up to 24% of a cell's atoms on sites moved by over 0.6 Å, so the lattice has partly rebuilt itself, and the name says only how it began.", "A cell changed its shape by 3%, which a film's surroundings might not allow."]}, "run_times": ["relaxations with the learned potential PET-MAD, and not DFT, 4 runs (192 atoms): 22 to 153 s each on 4 vCPUs (Intel Xeon).", "PBEsol relaxation, in VASP, 8 runs (192 atoms): 565 to 10,107 s each on 32 vCPUs (AMD EPYC, Intel Xeon).", "r²SCAN single point with optical matrix elements, in VASP, 6 runs (192 atoms): 2,375 to 4,200 s each on 32 vCPUs (AMD EPYC, Intel Xeon).", "PBEsol single point with optical matrix elements, in VASP, 6 runs (192 atoms): 2,180 to 3,847 s each on 32 vCPUs (AMD EPYC, Intel Xeon).", "LDA single point with optical matrix elements, in VASP, 6 runs (192 atoms): 1,990 to 3,659 s each on 32 vCPUs (AMD EPYC, Intel Xeon)."]}